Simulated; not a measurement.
{"molecule": "Ge(NH2)", "what": "The cross section and rate for the ionisation of amidogermanium by electrons, with its polarisability, in the gas", "formula": "H2GeN", "ligands": {"NH2": "amido"}, "about": "Each species is calculated as one molecule in vacuum, in its lowest form found. Molecules are chosen to fill series, and some have never been made.", "series": ["The ions of M(NH2), in the gas", "The ions of GeX, in the gas", "The ions of GeHₙ(NH2), in the gas", "The ions of GeMeₙ(NH2), in the gas", "The ions of GeFₙ(NH2), in the gas", "The ions of GeClₙ(NH2), in the gas", "The ions of Ge(NH2)ₙ, in the gas"], "method": {"structure": "The lowest form found of the neutral, a doublet, from starts that the learned potential OrbMol-v2 proposed. It was relaxed in ωB97X-D3(BJ), in PySCF.", "cross_section": "The binary-encounter-Bethe (BEB) model of Kim and Rudd (Phys. Rev. A 50, 3954), a formula with no fitted constant, on the binding and kinetic energies of Hartree–Fock orbitals from PySCF 2.15.1. Those are in def2-TZVP. The level with the largest share (96%) of the orbital that ωB97X-D3(BJ)'s ion lacks is moved to ωB97M-V's vertical ionisation energy, as is any that lies above that, and the others keep Hartree–Fock's energies, which are often too deep. The rates depend strongly on those levels, so they're rougher than the peak. It's the total over all the ions that a collision gives, but leaves out excitation followed by autoionisation. Orbitals of like energies are listed together. Atoms beyond Ne have that basis uncontracted, and SBKJC core potentials, after Huo and Kim (Chem. Phys. Lett. 319, 576). Ionisation from those cores is left out.", "on_G₀W₀'s_levels": "The same sum, on ωB97X-D3(BJ)'s orbitals in that basis, with their binding energies from PySCF's G₀W₀ (density-fitted, by analytic continuation), and with no level moved. Each estimates a band of the photoelectron spectrum, without spin–orbit coupling, though beyond about 20 eV a real band often breaks up into satellites. Levels that DFT puts deeper than 40 eV only keep DFT's energies, and are marked so. A level's make-up is Löwdin's, in the free atoms' orbitals. Each spin has levels of its own, which only roughly stand for the ion's multiplets.", "dipole_and_polarisability": "ωB97M-V without its VV10 term, in PySCF, with all electrons in x2c-TZVPPall and diffuse functions. The polarisability is the electronic part alone, from the dipole in small static fields."}, "checks_against_measurements": ["On 13 measured peak cross sections of main-group molecules (etchants, CO2 and halides of Si, Ga, Ge and Sn), BEB on Hartree–Fock's levels is off by a mean of 1.54 Å² (20.6%), and it misses the limits that were set beforehand (20% in values, 50% in their differences, and 85% of those with the right sign). Its mean signed error is -9.8%, and its largest is 3.71 Å². Its differences between related molecules are 38% off, and 10 of the 11 that are clearly not zero have the right sign. On those 13, BEB on G₀W₀'s levels is off by 22.7%, and misses the limits too. On 7 more (alcohols, oxides of nitrogen and C2H2), which are too few to judge, the two are off by 12.5% and 20.6%, or 16.1% and 19.5% with a rough value for SiMe4.", "The rates, and the cross sections away from the peak, aren't checked.", "On 240 measured photoelectron bands up to 20 eV, of 50 small closed-shell molecules with no metal (matched in order), G₀W₀ is off by a mean of 0.24 eV (1.6%) and at most 1.0 eV, which passes the limit of 3% that was set beforehand. On 58 measured first bands of closed shells, many with heavy atoms, G₀W₀ is off by a mean of 0.15 eV (1.3%) and at most 0.5 eV, which passes the limit of 3% that was set beforehand. Radicals' aren't checked.", "On 16 measured polarisabilities (of hydrides, halides, three metallocenes and OsO4), ωB97M-V is off by a mean of 0.31 Å³ (3.6%), which passes the limit of 6% that was set beforehand, as do its trends. It had no case like this one, so this counts as unchecked."], "vertical_ionisation_energy_eV": {"ωB97M-V": 6.81, "PBE0-D3(BJ)": 6.94, "r²SCAN-D4": 7.02, "B2GP-PLYP-D3(BJ)": 6.85, "CCSD(T)": 6.9}, "Hartree–Fock_orbitals_[binding_eV,kinetic_eV,electrons]": [[7.1, 11.4, 1, "moved to the ionisation energy"], [10.7, 19.2, 1], [11.1, 35.7, 1], [11.3, 37.3, 1], [11.7, 23.7, 1], [17.6, 27.3, 1], [17.8, 35.1, 2], [18.6, 22.9, 1], [30.6, 48.5, 2], [423.1, 601.9, 2]], "BEB_cross_section_Å²": {"8 eV": 0.353, "10 eV": 0.903, "12 eV": 1.51, "15 eV": 2.61, "20 eV": 4.0, "30 eV": 5.73, "50 eV": 6.75, "70 eV": 6.7, "100 eV": 6.21, "200 eV": 4.63, "500 eV": 2.6, "1000 eV": 1.55}, "its_peak": {"eV": 57, "Å²": 6.79}, "BEB_rate_coefficient_for_Maxwellian_electrons_m³_per_s": {"kT = 2 eV": {"value": 1e-15, "with_the_methods'_highest_and_lowest_ionisation_energies": [8.7e-16, 1e-15]}, "kT = 3 eV": {"value": 4.6e-15, "with_the_methods'_highest_and_lowest_ionisation_energies": [4.2e-15, 4.6e-15]}, "kT = 5 eV": {"value": 1.8e-14, "with_the_methods'_highest_and_lowest_ionisation_energies": [1.7e-14, 1.8e-14]}, "kT = 10 eV": {"value": 6.6e-14, "with_the_methods'_highest_and_lowest_ionisation_energies": [6.4e-14, 6.6e-14]}}, "on_G₀W₀'s_levels": {"G₀W₀_levels_[binding_eV,kinetic_eV,electrons,make-up]": [[6.9, 11.6, 1, "97% Ge 4p"], [10.4, 36.8, 2, "88% N 2p"], [10.7, 23.0, 1, "47% Ge 4s, 25% Ge 4p"], [11.4, 25.8, 1, "40% Ge 4s, 26% N 2p"], [16.5, 25.0, 1, "53% N 2p, 39% Ge 4s"], [16.8, 35.8, 2, "66% N 2p, 31% H 1s"], [16.9, 22.3, 1, "47% Ge 4s, 47% N 2p"], [26.5, 49.3, 2, "62% N 2s, 27% H 1s"], [391.9, 601.4, 2, "100% N 1s", "DFT's"]], "BEB_cross_section_Å²": {"8 eV": 0.304, "10 eV": 0.834, "12 eV": 1.54, "15 eV": 2.65, "20 eV": 4.18, "30 eV": 6.02, "50 eV": 7.1, "70 eV": 7.06, "100 eV": 6.55, "200 eV": 4.88, "500 eV": 2.74, "1000 eV": 1.63}, "its_peak": {"eV": 58, "Å²": 7.15}, "BEB_rate_coefficient_for_Maxwellian_electrons_m³_per_s": {"kT = 2 eV": 9.5e-16, "kT = 3 eV": 4.5e-15, "kT = 5 eV": 1.9e-14, "kT = 10 eV": 6.9e-14}, "agreement": "Its first level, at 6.92 eV, is 2% above ωB97M-V's vertical ionisation energy. Its peak is 5% above that on Hartree–Fock's levels, and its rate at kT = 3 eV is 1% below theirs."}, "in_ωB97M-V": {"dipole_moment_D": 1.31, "mean_polarisability_Å³": 7.37}, "atoms_in_ωB97X-D3(BJ)_Å": "Ge 0.000 0.000 0.000; N 0.414 -0.724 1.612; H 0.930 -0.241 2.332; H 0.156 -1.659 1.894", "run_times": ["ωB97X-D3(BJ) relaxations of a neutral species, with its vibrations, and its single points in four functionals and with spin–orbit coupling, and its ions at that structure, its Hartree–Fock orbitals and its dipole in small fields, in PySCF (4 atoms): 96 s on 4 vCPUs (Intel Xeon).", "ωB97X-D3(BJ) single points of a neutral and its cation, with the neutral's Hartree–Fock orbitals and G0W0 levels, in PySCF (4 atoms): 16 s on 4 vCPUs (Intel Xeon)."]}